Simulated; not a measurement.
{"formula": "Ni2NbIn", "space_group": "Fm-3m", "property": "Bader charges", "method": {"name": "r²SCAN, with Bader's analysis of the density", "program": "our DFT code", "known_error": "In our tests on over 100 crystals, our DFT code's and VASP's mean charges of an element differed by 0.01 e in the median, and by about 0.3 e at most, in perchlorates, where our DFT code's match a calculation with all the electrons."}, "notes": ["A Bader charge is not an oxidation state: in a salt it's usually smaller, and in an alloy it also counts how the atoms share the space.", "Our own script averages the atoms' charges, and gives any maximum of the density on a bond between two like atoms of a non-metal or metalloid to those atoms.", "Electrons between the atoms, as in an electride, count as an atom's unless the density has a maximum there."], "values": {"mean_charges_e": {"Ni": -0.62, "Nb": 1.1, "In": 0.15}, "mean_basin_volumes_Å3": {"Ni": 13.7, "Nb": 14.2, "In": 16.2}}, "structure": {"cell": {"a": 6.139}, "sites": [["Ni", "8c", 0.25, 0.25, 0.25], ["Nb", "4a", 0, 0, 0], ["In", "4b", 0.5, 0.5, 0.5]], "relaxed_in": "r²SCAN", "starting_structure": "a calculated one from the Alexandria database"}, "ground_state": {"method": "r²SCAN", "program": "our DFT code", "energy_above_hull_meV_per_atom": 51, "magnetic_order": "none"}, "run_times": {"this_property": ["Our DFT code, r²SCAN single point with Bader charges (4 atoms, 15×15×15 k-mesh): 11 s on 4 vCPUs (AMD EPYC)."]}}